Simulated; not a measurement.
{"formula": "La3Mg7Cu4", "space_group": "C2/m", "property": "electric field gradients and quadrupole couplings", "method": {"name": "r²SCAN", "program": "dft", "known_error": "In our tests on 74 crystals, 83 quadrupole couplings of various elements lay typically 10% from the measured ones, and within 25% four times in five, though small ones can be far off."}, "notes": ["The gradients are for atoms at rest. Vzz is the tensor's principal value of largest size. A coupling is the size of eQVzz/h, for the isotope's tabulated quadrupole moment Q (Stone, IAEA, INDC(NDS)-0833, 2021). A site's number counts its element's sites in the structure's order."], "structure": {"cell": {"a": 16.156, "b": 4.578, "c": 10.11, "beta": 122.68}, "sites": [["La", "2a", 0, 0, 0], ["La", "4i", 0.3054, 0, 0.2893], ["Mg", "2c", 0, 0, 0.5], ["Mg", "4i", 0.1645, 0, 0.4288], ["Mg", "4i", 0.3225, 0, 0.9829], ["Mg", "4i", 0.487, 0, 0.703], ["Cu", "4i", 0.1142, 0, 0.8293], ["Cu", "4i", 0.3314, 0, 0.7241]], "relaxed_in": "r²SCAN", "starting_structure": "a calculated one from the Alexandria database"}, "values": {"sites": {"La1": {"Vzz_1e21_V_per_m2": -6.74, "asymmetry": 0.64, "isotope": "139La", "quadrupole_coupling_size_MHz": 33.6, "highest_NQR_line_MHz": 6.88}, "La2": {"Vzz_1e21_V_per_m2": -11.3, "asymmetry": 0.62, "isotope": "139La", "quadrupole_coupling_size_MHz": 56.3, "highest_NQR_line_MHz": 11.6}, "Mg1": {"Vzz_1e21_V_per_m2": -0.92, "asymmetry": 0.35, "isotope": "25Mg", "quadrupole_coupling_size_MHz": 4.44, "highest_NQR_line_MHz": 1.3}, "Mg2": {"Vzz_1e21_V_per_m2": 1.16, "asymmetry": 0.08, "isotope": "25Mg", "quadrupole_coupling_size_MHz": 5.56, "highest_NQR_line_MHz": 1.67}, "Mg3": {"Vzz_1e21_V_per_m2": -0.72, "asymmetry": 0.76, "isotope": "25Mg", "quadrupole_coupling_size_MHz": 3.45, "highest_NQR_line_MHz": 0.948}, "Mg4": {"Vzz_1e21_V_per_m2": 0.72, "asymmetry": 0.61, "isotope": "25Mg", "quadrupole_coupling_size_MHz": 3.47, "highest_NQR_line_MHz": 0.98}, "Cu1": {"Vzz_1e21_V_per_m2": 4.89, "asymmetry": 0.18, "Vzz_axis": "at 78° to its shortest bond (to Mg)", "isotope": "63Cu", "quadrupole_coupling_size_MHz": 26.0, "highest_NQR_line_MHz": 13.1}, "Cu2": {"Vzz_1e21_V_per_m2": 1.81, "asymmetry": 0.3, "Vzz_axis": "at 23° to its shortest bond (to Mg)", "isotope": "63Cu", "quadrupole_coupling_size_MHz": 9.63, "highest_NQR_line_MHz": 4.89}}}, "ground_state": {"method": "r²SCAN", "program": "dft", "energy_above_hull_meV_per_atom": 57, "magnetic_order": "none"}, "notes_on_the_results": {"notes": ["By Löwdin's projections, Cu1's d orbitals hold 9.79 electrons, and dxy + dx²−y² − (dxz + dyz)/2 − dz² is +0.02, with z along the axis of Vzz; Cu2's d orbitals hold 9.79 electrons, and dxy + dx²−y² − (dxz + dyz)/2 − dz² is 0.00, with z along the axis of Vzz. These counts move charge from anions to cations, so they compare only between sites with like neighbours, and to about 0.03 electron. A positive imbalance makes Vzz more positive, but uneven p orbitals, which aren't counted, often outweigh it.", "At La1, La2, Mg1, Mg2, Mg3 and Mg4, a coarser mesh of k-points may change the gradient by up to a quarter, or by 0.04 × 10²¹ V/m² where it is small."]}, "run_times": {"this_property": ["r²SCAN single point with electric field gradients, 2 runs (14 atoms): 17 s (288 k-points) and 33 s (675 k-points) on 16 vCPUs (AMD EPYC).", "r²SCAN single point (14 atoms, 288 k-points): 26 s on 16 vCPUs (AMD EPYC).", "Together these used 20 vCPU-minutes."]}}